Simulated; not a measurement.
{"formula": "Zr2Co2Zn", "space_group": "Immm", "property": "electric field gradients and quadrupole couplings", "method": {"name": "r²SCAN", "program": "dft", "known_error": "In our tests on 74 crystals, none a known magnet or with a U, 83 quadrupole couplings lay typically 10% from the measured ones, but small ones can be far off, and in four salts with nearly degenerate d orbitals Fe's Mössbauer splittings were mostly 1.6 to 3 times too large."}, "notes": ["The gradients are for atoms at rest. Vzz is the tensor's principal value of largest size. A coupling is the size of eQVzz/h, for the isotope's tabulated quadrupole moment Q (Stone, IAEA, INDC(NDS)-0833, 2021).", "The gradients are those of the magnetic state, whose order, uneven filling of the orbitals or slight distortion can give a site a gradient or an asymmetry that the structure's symmetry forbids. Where it makes a site's atoms differ, the largest is given. An NQR line leaves out the hyperfine field of that order, which would split it.", "The remaining notes are on the crystal's structure and ground state.", "r²SCAN puts the magnetic metals Cr, Fe and Co too low in energy beside many of their compounds, so one that has been made can seem unstable, most of all where that element is among its competing phases.", "r²SCAN can give a metal moments that are too large, or that the real one lacks, and can choose the wrong order."], "caution": "Some of these results are doubtful; see the notes after them.", "structure": {"cell": {"a": 4.124, "b": 5.141, "c": 7.472}, "sites": [["Zr", "4i", 0, 0, 0.2911], ["Co", "4g", 0, 0.282, 0], ["Zn", "2b", 0, 0.5, 0.5]], "relaxed_in": "r²SCAN", "starting_structure": "a calculated one from the Open Quantum Materials Database"}, "values": {"sites": {"Zr": {"Vzz_1e21_V_per_m2": 1.97, "asymmetry": 0.39, "isotope": "91Zr", "quadrupole_coupling_size_MHz": 8.38, "highest_NQR_line_MHz": 2.44}, "Co": {"Vzz_1e21_V_per_m2": -0.92, "asymmetry": 0.94, "Vzz_axis": "along c", "isotope": "59Co", "quadrupole_coupling_size_MHz": 9.33, "highest_NQR_line_MHz": 1.81}, "Zn": {"Vzz_1e21_V_per_m2": 7.97, "asymmetry": 0.74, "isotope": "67Zn", "quadrupole_coupling_size_MHz": 23.5, "highest_NQR_line_MHz": 6.5}}}, "ground_state": {"method": "r²SCAN", "program": "dft", "energy_above_hull_meV_per_atom": 40, "magnetic_order": "antiferromagnetic"}, "notes_on_the_results": {"notes": ["By Löwdin's projections, Co's d orbitals hold 7.90 electrons, and dxy + dx²−y² − (dxz + dyz)/2 − dz² is −0.19, with z along the axis of Vzz. These counts move charge from anions to cations, so they compare only between sites with like neighbours, and to about 0.03 electron. A positive imbalance makes Vzz more positive, but uneven p orbitals, which aren't counted, often outweigh it.", "At Zr and Zn, a coarser mesh of k-points may change the gradient by up to a quarter, or by 0.04 × 10²¹ V/m² where it is small.", "Where the asymmetry is near 1, Vzz's sign and axis say little."]}, "run_times": {"this_property": ["r²SCAN single point with electric field gradients, 2 runs (10 atoms, spin-polarised): 43 s (1,188 k-points) and 69 s (2,464 k-points) on 16 vCPUs (AMD EPYC).", "r²SCAN single point (10 atoms, 576 k-points, spin-polarised): 36 s on 16 vCPUs (AMD EPYC).", "Together these used 39 vCPU-minutes."]}}